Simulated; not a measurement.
{"series": "H₂O splitting across Si–N in amorphous films", "what_changes": "the film", "about": "These values are gathered from the members' own records, and the series may have further members that aren't given here. A pair of members is compared in the methods that have both. The methods disagree on it if two put it in opposite orders, each by more than any stated margin, and it's otherwise too close to tell if one is within that margin. Signs are counted likewise. A percentage is null where the mean size is within the margin. Agreement between methods doesn't show that they're right.", "quantities": [{"quantity": "the lowest top over the free gas, in eV", "methods_and_checks": ["Plane-wave PAW DFT in VASP 6.6.1, at Γ, in periodic amorphous cells with no surface, which a learned potential quenched or annealed and DFT relaxed. The learned potential PET-MAD searched the bonds, and r²SCAN+rVV10 repeated a few. The other methods are single points at its structures. A molecule H–Y splits across a bond M–X, to give M–Y and X–H. It reacts, with no second one to help it, and energies have no zero-point term. A top is a path's highest saddle, and its barrier counts from the lowest minimum found before it, inside the film. A lowest value is among the few bonds that DFT repeated, and a typical one is a mean over about three near the potential's median. Energies over the free gas include the strain of making room in a cell of fixed volume, which a surface would spare, and which can outweigh the bonds' own energies in a dense film or for a large molecule. At a metal, Y usually ends among several cations, of which M is only one and needn't be the nearest, so a film's different bonds can give much the same products. In a silicate X may have no second Si, so that the reaction there cuts no bridge between two Si. These reactions missed our thin check against measurements: the lowest energies of reaction were about 1.1 eV (530%) too low, the measured ones lay between our lowest and typical ones, and one of three orders was wrong. In small molecules all four functionals put such tops about 0.2 eV (15%) under CCSD(T)'s, so their agreement doesn't bound the error. A typical value is also unsure by about 0.2 eV (11 to 27%), from the choice of bonds. In films with a metal, a harder search moved values by up to 0.4 eV (about half their size), and a large molecule's typical ones by far more."], "members": [{"member": "amorphous Hf₂Si₂O₅N₂", "r²SCAN+rVV10": -0.28, "r²SCAN": -0.01, "rev-vdW-DF2": -0.12, "PBE0-D3(BJ)": -0.2}, {"member": "amorphous SiBCN with 8% H", "note": "Of the 6 bonds studied, the molecule splits at another bond first at 1.", "r²SCAN+rVV10": -0.65, "r²SCAN": -0.44, "rev-vdW-DF2": -0.53, "PBE0-D3(BJ)": -0.59}, {"member": "amorphous SiOCN with 11% H", "note": "M and X stay bonded.", "r²SCAN+rVV10": 0.11, "r²SCAN": 0.33, "rev-vdW-DF2": 0.21, "PBE0-D3(BJ)": 0.21}, {"member": "amorphous Si₂N₂O", "r²SCAN+rVV10": -0.06, "r²SCAN": 0.17, "rev-vdW-DF2": 0.13, "PBE0-D3(BJ)": -0.03}, {"member": "amorphous Si₄O₅N₂", "note": "M and X stay bonded.", "r²SCAN+rVV10": -0.03, "r²SCAN": 0.17, "rev-vdW-DF2": 0.03, "PBE0-D3(BJ)": 0.04}, {"member": "hydrogenated amorphous silicon carbonitride (SiCN:H) with 21% H", "r²SCAN+rVV10": -0.02, "r²SCAN": 0.21, "rev-vdW-DF2": 0.15, "PBE0-D3(BJ)": 0.0}, {"member": "hydrogenated amorphous silicon carbonitride (SiCN:H) with 39% H", "r²SCAN+rVV10": 0.35, "r²SCAN": 0.53, "rev-vdW-DF2": 0.42, "PBE0-D3(BJ)": 0.41}, {"member": "hydrogenated amorphous silicon nitride (SiN:H) with 20% H", "note": "With the gas taken from the path's start, the film relaxes to a form 0.13 eV over its first, so energies over the bare film may be too high by as much, and the barrier off by as much.", "r²SCAN+rVV10": -0.08, "r²SCAN": 0.14, "rev-vdW-DF2": 0.08, "PBE0-D3(BJ)": -0.04}, {"member": "silicon-rich hydrogenated amorphous silicon nitride (SiN:H) with 13% H", "r²SCAN+rVV10": -0.21, "r²SCAN": 0.02, "rev-vdW-DF2": -0.12, "PBE0-D3(BJ)": -0.15}], "agreement": {"margin": 0.1, "all methods": {"on_each_member's_sign": {"agree": 3, "disagree": 0, "too_close_to_tell": 6}, "on_each_pair's_order": {"agree": 27, "disagree": 0, "too_close_to_tell": 9}}, "r²SCAN against r²SCAN+rVV10": {"on_each_member's_sign": {"agree": 3, "disagree": 0, "too_close_to_tell": 6}, "on_each_pair's_order": {"agree": 29, "disagree": 0, "too_close_to_tell": 7}, "mean_difference": 0.221, "mean_absolute_difference_as_percent_of_the_mean_size": 111.2, "mean_absolute_difference_in_changes_between_members_as_percent_of_their_mean_size": 8.9}, "rev-vdW-DF2 against r²SCAN+rVV10": {"on_each_member's_sign": {"agree": 5, "disagree": 0, "too_close_to_tell": 4}, "on_each_pair's_order": {"agree": 27, "disagree": 0, "too_close_to_tell": 9}, "mean_difference": 0.124, "mean_absolute_difference_as_percent_of_the_mean_size": 62.6, "mean_absolute_difference_in_changes_between_members_as_percent_of_their_mean_size": 18.2}, "PBE0-D3(BJ) against r²SCAN+rVV10": {"on_each_member's_sign": {"agree": 5, "disagree": 0, "too_close_to_tell": 4}, "on_each_pair's_order": {"agree": 29, "disagree": 0, "too_close_to_tell": 7}, "mean_difference": 0.0578, "mean_absolute_difference_as_percent_of_the_mean_size": 29.1, "mean_absolute_difference_in_changes_between_members_as_percent_of_their_mean_size": 9.5}}}, {"quantity": "the barrier at the bond with the lowest top, in eV", "methods_and_checks": ["Plane-wave PAW DFT in VASP 6.6.1, at Γ, in periodic amorphous cells with no surface, which a learned potential quenched or annealed and DFT relaxed. The learned potential PET-MAD searched the bonds, and r²SCAN+rVV10 repeated a few. The other methods are single points at its structures. A molecule H–Y splits across a bond M–X, to give M–Y and X–H. It reacts, with no second one to help it, and energies have no zero-point term. A top is a path's highest saddle, and its barrier counts from the lowest minimum found before it, inside the film. A lowest value is among the few bonds that DFT repeated, and a typical one is a mean over about three near the potential's median. Energies over the free gas include the strain of making room in a cell of fixed volume, which a surface would spare, and which can outweigh the bonds' own energies in a dense film or for a large molecule. At a metal, Y usually ends among several cations, of which M is only one and needn't be the nearest, so a film's different bonds can give much the same products. In a silicate X may have no second Si, so that the reaction there cuts no bridge between two Si. These reactions missed our thin check against measurements: the lowest energies of reaction were about 1.1 eV (530%) too low, the measured ones lay between our lowest and typical ones, and one of three orders was wrong. In small molecules all four functionals put such tops about 0.2 eV (15%) under CCSD(T)'s, so their agreement doesn't bound the error. A typical value is also unsure by about 0.2 eV (11 to 27%), from the choice of bonds. In films with a metal, a harder search moved values by up to 0.4 eV (about half their size), and a large molecule's typical ones by far more."], "members": [{"member": "amorphous Hf₂Si₂O₅N₂", "r²SCAN+rVV10": 0.17, "r²SCAN": 0.17, "rev-vdW-DF2": 0.13, "PBE0-D3(BJ)": 0.21}, {"member": "amorphous SiBCN with 8% H", "note": "Of the 6 bonds studied, the molecule splits at another bond first at 1.", "r²SCAN+rVV10": 0.23, "r²SCAN": 0.22, "rev-vdW-DF2": 0.23, "PBE0-D3(BJ)": 0.23}, {"member": "amorphous SiOCN with 11% H", "note": "M and X stay bonded.", "r²SCAN+rVV10": 0.91, "r²SCAN": 0.92, "rev-vdW-DF2": 0.94, "PBE0-D3(BJ)": 0.95}, {"member": "amorphous Si₂N₂O", "r²SCAN+rVV10": 0.41, "r²SCAN": 0.4, "rev-vdW-DF2": 0.5, "PBE0-D3(BJ)": 0.38}, {"member": "amorphous Si₄O₅N₂", "note": "M and X stay bonded.", "r²SCAN+rVV10": 0.6, "r²SCAN": 0.6, "rev-vdW-DF2": 0.62, "PBE0-D3(BJ)": 0.61}, {"member": "hydrogenated amorphous silicon carbonitride (SiCN:H) with 21% H", "r²SCAN+rVV10": 0.45, "r²SCAN": 0.45, "rev-vdW-DF2": 0.54, "PBE0-D3(BJ)": 0.44}, {"member": "hydrogenated amorphous silicon carbonitride (SiCN:H) with 39% H", "r²SCAN+rVV10": 0.79, "r²SCAN": 0.82, "rev-vdW-DF2": 0.83, "PBE0-D3(BJ)": 0.82}, {"member": "hydrogenated amorphous silicon nitride (SiN:H) with 20% H", "note": "With the gas taken from the path's start, the film relaxes to a form 0.13 eV over its first, so energies over the bare film may be too high by as much, and the barrier off by as much.", "r²SCAN+rVV10": 0.65, "r²SCAN": 0.64, "rev-vdW-DF2": 0.71, "PBE0-D3(BJ)": 0.65}, {"member": "silicon-rich hydrogenated amorphous silicon nitride (SiN:H) with 13% H", "r²SCAN+rVV10": 0.43, "r²SCAN": 0.42, "rev-vdW-DF2": 0.43, "PBE0-D3(BJ)": 0.43}], "agreement": {"margin": 0.1, "all methods": {"on_each_member's_sign": {"agree": 9, "disagree": 0}, "on_each_pair's_order": {"agree": 29, "disagree": 0, "too_close_to_tell": 7}}, "r²SCAN against r²SCAN+rVV10": {"on_each_member's_sign": {"agree": 9, "disagree": 0}, "on_each_pair's_order": {"agree": 30, "disagree": 0, "too_close_to_tell": 6}, "mean_difference": 0.0, "mean_absolute_difference_as_percent_of_the_mean_size": 1.7, "mean_absolute_difference_in_changes_between_members_as_percent_of_their_mean_size": 4.7}, "rev-vdW-DF2 against r²SCAN+rVV10": {"on_each_member's_sign": {"agree": 9, "disagree": 0}, "on_each_pair's_order": {"agree": 30, "disagree": 0, "too_close_to_tell": 6}, "mean_difference": 0.0322, "mean_absolute_difference_as_percent_of_the_mean_size": 8.0, "mean_absolute_difference_in_changes_between_members_as_percent_of_their_mean_size": 17.6}, "PBE0-D3(BJ) against r²SCAN+rVV10": {"on_each_member's_sign": {"agree": 9, "disagree": 0}, "on_each_pair's_order": {"agree": 31, "disagree": 0, "too_close_to_tell": 5}, "mean_difference": 0.00889, "mean_absolute_difference_as_percent_of_the_mean_size": 3.4, "mean_absolute_difference_in_changes_between_members_as_percent_of_their_mean_size": 9.5}}}, {"quantity": "the lowest energy of reaction, in eV", "methods_and_checks": ["Plane-wave PAW DFT in VASP 6.6.1, at Γ, in periodic amorphous cells with no surface, which a learned potential quenched or annealed and DFT relaxed. The learned potential PET-MAD searched the bonds, and r²SCAN+rVV10 repeated a few. The other methods are single points at its structures. A molecule H–Y splits across a bond M–X, to give M–Y and X–H. It reacts, with no second one to help it, and energies have no zero-point term. A top is a path's highest saddle, and its barrier counts from the lowest minimum found before it, inside the film. A lowest value is among the few bonds that DFT repeated, and a typical one is a mean over about three near the potential's median. Energies over the free gas include the strain of making room in a cell of fixed volume, which a surface would spare, and which can outweigh the bonds' own energies in a dense film or for a large molecule. At a metal, Y usually ends among several cations, of which M is only one and needn't be the nearest, so a film's different bonds can give much the same products. In a silicate X may have no second Si, so that the reaction there cuts no bridge between two Si. These reactions missed our thin check against measurements: the lowest energies of reaction were about 1.1 eV (530%) too low, the measured ones lay between our lowest and typical ones, and one of three orders was wrong. In small molecules all four functionals put such tops about 0.2 eV (15%) under CCSD(T)'s, so their agreement doesn't bound the error. A typical value is also unsure by about 0.2 eV (11 to 27%), from the choice of bonds. In films with a metal, a harder search moved values by up to 0.4 eV (about half their size), and a large molecule's typical ones by far more."], "members": [{"member": "amorphous Hf₂Si₂O₅N₂", "r²SCAN+rVV10": -2.39, "r²SCAN": -2.15, "rev-vdW-DF2": -2.06, "PBE0-D3(BJ)": -2.32}, {"member": "amorphous SiBCN with 8% H", "r²SCAN+rVV10": -3.25, "r²SCAN": -3.02, "rev-vdW-DF2": -3.08, "PBE0-D3(BJ)": -3.14}, {"member": "amorphous SiOCN with 11% H", "r²SCAN+rVV10": -1.59, "r²SCAN": -1.4, "rev-vdW-DF2": -1.33, "PBE0-D3(BJ)": -1.47}, {"member": "amorphous Si₂N₂O", "r²SCAN+rVV10": -1.98, "r²SCAN": -1.75, "rev-vdW-DF2": -1.6, "PBE0-D3(BJ)": -1.98}, {"member": "amorphous Si₄O₅N₂", "r²SCAN+rVV10": -2.56, "r²SCAN": -2.39, "rev-vdW-DF2": -2.07, "PBE0-D3(BJ)": -2.58}, {"member": "hydrogenated amorphous silicon carbonitride (SiCN:H) with 21% H", "r²SCAN+rVV10": -1.79, "r²SCAN": -1.57, "rev-vdW-DF2": -1.59, "PBE0-D3(BJ)": -1.73}, {"member": "hydrogenated amorphous silicon carbonitride (SiCN:H) with 39% H", "r²SCAN+rVV10": -1.74, "r²SCAN": -1.59, "rev-vdW-DF2": -1.43, "PBE0-D3(BJ)": -1.64}, {"member": "hydrogenated amorphous silicon nitride (SiN:H) with 20% H", "note": "With the gas taken from the path's start, the film relaxes to a form 0.13 eV over its first, so energies over the bare film may be too high by as much, and the barrier off by as much.", "r²SCAN+rVV10": -1.56, "r²SCAN": -1.36, "rev-vdW-DF2": -1.27, "PBE0-D3(BJ)": -1.59}, {"member": "silicon-rich hydrogenated amorphous silicon nitride (SiN:H) with 13% H", "note": "With the gas taken from the path's start, the film relaxes to a form 0.26 eV over its first, so energies over the bare film may be too high by as much, and the barrier off by as much.", "r²SCAN+rVV10": -1.29, "r²SCAN": -1.06, "rev-vdW-DF2": -1.08, "PBE0-D3(BJ)": -1.26}], "agreement": {"margin": 0.1, "all methods": {"on_each_member's_sign": {"agree": 9, "disagree": 0}, "on_each_pair's_order": {"agree": 30, "disagree": 0, "too_close_to_tell": 6}}, "r²SCAN against r²SCAN+rVV10": {"on_each_member's_sign": {"agree": 9, "disagree": 0}, "on_each_pair's_order": {"agree": 34, "disagree": 0, "too_close_to_tell": 2}, "mean_difference": 0.207, "mean_absolute_difference_as_percent_of_the_mean_size": 10.2, "mean_absolute_difference_in_changes_between_members_as_percent_of_their_mean_size": 5.1}, "rev-vdW-DF2 against r²SCAN+rVV10": {"on_each_member's_sign": {"agree": 9, "disagree": 0}, "on_each_pair's_order": {"agree": 31, "disagree": 0, "too_close_to_tell": 5}, "mean_difference": 0.293, "mean_absolute_difference_as_percent_of_the_mean_size": 14.5, "mean_absolute_difference_in_changes_between_members_as_percent_of_their_mean_size": 16.6}, "PBE0-D3(BJ) against r²SCAN+rVV10": {"on_each_member's_sign": {"agree": 9, "disagree": 0}, "on_each_pair's_order": {"agree": 33, "disagree": 0, "too_close_to_tell": 3}, "mean_difference": 0.0489, "mean_absolute_difference_as_percent_of_the_mean_size": 3.0, "mean_absolute_difference_in_changes_between_members_as_percent_of_their_mean_size": 9.7}}}, {"quantity": "a typical top over the free gas, in eV", "methods_and_checks": ["Plane-wave PAW DFT in VASP 6.6.1, at Γ, in periodic amorphous cells with no surface, which a learned potential quenched or annealed and DFT relaxed. The learned potential PET-MAD searched the bonds, and r²SCAN+rVV10 repeated a few. The other methods are single points at its structures. A molecule H–Y splits across a bond M–X, to give M–Y and X–H. It reacts, with no second one to help it, and energies have no zero-point term. A top is a path's highest saddle, and its barrier counts from the lowest minimum found before it, inside the film. A lowest value is among the few bonds that DFT repeated, and a typical one is a mean over about three near the potential's median. Energies over the free gas include the strain of making room in a cell of fixed volume, which a surface would spare, and which can outweigh the bonds' own energies in a dense film or for a large molecule. At a metal, Y usually ends among several cations, of which M is only one and needn't be the nearest, so a film's different bonds can give much the same products. In a silicate X may have no second Si, so that the reaction there cuts no bridge between two Si. These reactions missed our thin check against measurements: the lowest energies of reaction were about 1.1 eV (530%) too low, the measured ones lay between our lowest and typical ones, and one of three orders was wrong. In small molecules all four functionals put such tops about 0.2 eV (15%) under CCSD(T)'s, so their agreement doesn't bound the error. A typical value is also unsure by about 0.2 eV (11 to 27%), from the choice of bonds. In films with a metal, a harder search moved values by up to 0.4 eV (about half their size), and a large molecule's typical ones by far more."], "members": [{"member": "amorphous Hf₂Si₂O₅N₂", "note": "It's over 3 bonds. The potential found a path of this reaction's own at only 11 of 24 random bonds. M and X stay bonded at 3 of them. A doubt at one of them: The path's own end is only 0.07 eV under its top, so the way on to the products' lowest form may pass higher.", "r²SCAN+rVV10": 1.58, "r²SCAN": 1.84, "rev-vdW-DF2": 1.58, "PBE0-D3(BJ)": 1.68}, {"member": "amorphous SiBCN with 8% H", "note": "It's over 3 bonds. The potential found a path of this reaction's own at only 8 of 24 random bonds. M and X stay bonded at 3 of them.", "r²SCAN+rVV10": 1.99, "r²SCAN": 2.24, "rev-vdW-DF2": 1.89, "PBE0-D3(BJ)": 1.99}, {"member": "amorphous SiOCN with 11% H", "note": "It's over 3 bonds. M and X stay bonded at 2 of them. A doubt at one of them: With the gas taken from the path's start, the film relaxes to a form 0.10 eV over its first, so energies over the bare film may be too high by as much, and the barrier off by as much. A doubt at one of them: The path's own end is only 0.18 eV under its top, so the way on to the products' lowest form may pass higher.", "r²SCAN+rVV10": 1.39, "r²SCAN": 1.61, "rev-vdW-DF2": 1.39, "PBE0-D3(BJ)": 1.5}, {"member": "amorphous Si₂N₂O", "note": "It's over 3 bonds. M and X stay bonded at 2 of them.", "r²SCAN+rVV10": 2.29, "r²SCAN": 2.55, "rev-vdW-DF2": 2.4, "PBE0-D3(BJ)": 2.29}, {"member": "amorphous Si₄O₅N₂", "note": "It's over 3 bonds. M and X stay bonded at 2 of them. A doubt at one of them: The path's own end is only 0.00 eV under its top, so the way on to the products' lowest form may pass higher.", "r²SCAN+rVV10": 1.34, "r²SCAN": 1.57, "rev-vdW-DF2": 1.41, "PBE0-D3(BJ)": 1.43}, {"member": "hydrogenated amorphous silicon carbonitride (SiCN:H) with 21% H", "note": "It's over 3 bonds. The potential found a path of this reaction's own at only 15 of 24 random bonds. M and X stay bonded at 1 of them. A doubt at one of them: The path's own end is only 0.09 eV under its top, so the way on to the products' lowest form may pass higher.", "r²SCAN+rVV10": 1.59, "r²SCAN": 1.83, "rev-vdW-DF2": 1.61, "PBE0-D3(BJ)": 1.59}, {"member": "hydrogenated amorphous silicon carbonitride (SiCN:H) with 39% H", "note": "It's over 3 bonds. M and X stay bonded at 1 of them.", "r²SCAN+rVV10": 1.57, "r²SCAN": 1.78, "rev-vdW-DF2": 1.57, "PBE0-D3(BJ)": 1.65}, {"member": "hydrogenated amorphous silicon nitride (SiN:H) with 20% H", "note": "It's over 3 bonds. The potential found a path of this reaction's own at only 14 of 24 random bonds. M and X stay bonded at 3 of them. A doubt at one of them: With the gas taken from the path's start, the film relaxes to a form 0.11 eV over its first, so energies over the bare film may be too high by as much, and the barrier off by as much.", "r²SCAN+rVV10": 1.87, "r²SCAN": 2.11, "rev-vdW-DF2": 1.94, "PBE0-D3(BJ)": 1.87}, {"member": "silicon-rich hydrogenated amorphous silicon nitride (SiN:H) with 13% H", "note": "It's over 3 bonds. The potential found a path of this reaction's own at only 14 of 24 random bonds. M and X stay bonded at 3 of them.", "r²SCAN+rVV10": 1.31, "r²SCAN": 1.55, "rev-vdW-DF2": 1.34, "PBE0-D3(BJ)": 1.35}], "agreement": {"margin": 0.1, "all methods": {"on_each_member's_sign": {"agree": 9, "disagree": 0}, "on_each_pair's_order": {"agree": 28, "disagree": 0, "too_close_to_tell": 8}}, "r²SCAN against r²SCAN+rVV10": {"on_each_member's_sign": {"agree": 9, "disagree": 0}, "on_each_pair's_order": {"agree": 30, "disagree": 0, "too_close_to_tell": 6}, "mean_difference": 0.239, "mean_absolute_difference_as_percent_of_the_mean_size": 14.4, "mean_absolute_difference_in_changes_between_members_as_percent_of_their_mean_size": 5.3}, "rev-vdW-DF2 against r²SCAN+rVV10": {"on_each_member's_sign": {"agree": 9, "disagree": 0}, "on_each_pair's_order": {"agree": 29, "disagree": 0, "too_close_to_tell": 7}, "mean_difference": 0.0222, "mean_absolute_difference_as_percent_of_the_mean_size": 2.7, "mean_absolute_difference_in_changes_between_members_as_percent_of_their_mean_size": 17.8}, "PBE0-D3(BJ) against r²SCAN+rVV10": {"on_each_member's_sign": {"agree": 9, "disagree": 0}, "on_each_pair's_order": {"agree": 29, "disagree": 0, "too_close_to_tell": 7}, "mean_difference": 0.0467, "mean_absolute_difference_as_percent_of_the_mean_size": 2.8, "mean_absolute_difference_in_changes_between_members_as_percent_of_their_mean_size": 14.6}}}, {"quantity": "a typical barrier, in eV", "methods_and_checks": ["Plane-wave PAW DFT in VASP 6.6.1, at Γ, in periodic amorphous cells with no surface, which a learned potential quenched or annealed and DFT relaxed. The learned potential PET-MAD searched the bonds, and r²SCAN+rVV10 repeated a few. The other methods are single points at its structures. A molecule H–Y splits across a bond M–X, to give M–Y and X–H. It reacts, with no second one to help it, and energies have no zero-point term. A top is a path's highest saddle, and its barrier counts from the lowest minimum found before it, inside the film. A lowest value is among the few bonds that DFT repeated, and a typical one is a mean over about three near the potential's median. Energies over the free gas include the strain of making room in a cell of fixed volume, which a surface would spare, and which can outweigh the bonds' own energies in a dense film or for a large molecule. At a metal, Y usually ends among several cations, of which M is only one and needn't be the nearest, so a film's different bonds can give much the same products. In a silicate X may have no second Si, so that the reaction there cuts no bridge between two Si. These reactions missed our thin check against measurements: the lowest energies of reaction were about 1.1 eV (530%) too low, the measured ones lay between our lowest and typical ones, and one of three orders was wrong. In small molecules all four functionals put such tops about 0.2 eV (15%) under CCSD(T)'s, so their agreement doesn't bound the error. A typical value is also unsure by about 0.2 eV (11 to 27%), from the choice of bonds. In films with a metal, a harder search moved values by up to 0.4 eV (about half their size), and a large molecule's typical ones by far more."], "members": [{"member": "amorphous Hf₂Si₂O₅N₂", "note": "It's over 3 bonds. The potential found a path of this reaction's own at only 11 of 24 random bonds. M and X stay bonded at 3 of them. A doubt at one of them: The path's own end is only 0.07 eV under its top, so the way on to the products' lowest form may pass higher.", "r²SCAN+rVV10": 2.71, "r²SCAN": 2.71, "rev-vdW-DF2": 2.55, "PBE0-D3(BJ)": 2.72}, {"member": "amorphous SiBCN with 8% H", "note": "It's over 3 bonds. The potential found a path of this reaction's own at only 8 of 24 random bonds. M and X stay bonded at 3 of them.", "r²SCAN+rVV10": 1.57, "r²SCAN": 1.58, "rev-vdW-DF2": 1.46, "PBE0-D3(BJ)": 1.61}, {"member": "amorphous SiOCN with 11% H", "note": "It's over 3 bonds. M and X stay bonded at 2 of them. A doubt at one of them: With the gas taken from the path's start, the film relaxes to a form 0.10 eV over its first, so energies over the bare film may be too high by as much, and the barrier off by as much. A doubt at one of them: The path's own end is only 0.18 eV under its top, so the way on to the products' lowest form may pass higher.", "r²SCAN+rVV10": 1.94, "r²SCAN": 1.96, "rev-vdW-DF2": 1.85, "PBE0-D3(BJ)": 1.97}, {"member": "amorphous Si₂N₂O", "note": "It's over 3 bonds. M and X stay bonded at 2 of them.", "r²SCAN+rVV10": 2.37, "r²SCAN": 2.36, "rev-vdW-DF2": 2.34, "PBE0-D3(BJ)": 2.33}, {"member": "amorphous Si₄O₅N₂", "note": "It's over 3 bonds. M and X stay bonded at 2 of them. A doubt at one of them: The path's own end is only 0.00 eV under its top, so the way on to the products' lowest form may pass higher.", "r²SCAN+rVV10": 1.92, "r²SCAN": 1.92, "rev-vdW-DF2": 1.87, "PBE0-D3(BJ)": 1.91}, {"member": "hydrogenated amorphous silicon carbonitride (SiCN:H) with 21% H", "note": "It's over 3 bonds. The potential found a path of this reaction's own at only 15 of 24 random bonds. M and X stay bonded at 1 of them. A doubt at one of them: The path's own end is only 0.09 eV under its top, so the way on to the products' lowest form may pass higher.", "r²SCAN+rVV10": 1.79, "r²SCAN": 1.81, "rev-vdW-DF2": 1.69, "PBE0-D3(BJ)": 1.8}, {"member": "hydrogenated amorphous silicon carbonitride (SiCN:H) with 39% H", "note": "It's over 3 bonds. M and X stay bonded at 1 of them.", "r²SCAN+rVV10": 2.01, "r²SCAN": 2.05, "rev-vdW-DF2": 1.95, "PBE0-D3(BJ)": 2.04}, {"member": "hydrogenated amorphous silicon nitride (SiN:H) with 20% H", "note": "It's over 3 bonds. The potential found a path of this reaction's own at only 14 of 24 random bonds. M and X stay bonded at 3 of them. A doubt at one of them: With the gas taken from the path's start, the film relaxes to a form 0.11 eV over its first, so energies over the bare film may be too high by as much, and the barrier off by as much.", "r²SCAN+rVV10": 1.96, "r²SCAN": 1.97, "rev-vdW-DF2": 1.91, "PBE0-D3(BJ)": 1.95}, {"member": "silicon-rich hydrogenated amorphous silicon nitride (SiN:H) with 13% H", "note": "It's over 3 bonds. The potential found a path of this reaction's own at only 14 of 24 random bonds. M and X stay bonded at 3 of them.", "r²SCAN+rVV10": 1.9, "r²SCAN": 1.9, "rev-vdW-DF2": 1.84, "PBE0-D3(BJ)": 1.89}], "agreement": {"margin": 0.1, "all methods": {"on_each_member's_sign": {"agree": 9, "disagree": 0}, "on_each_pair's_order": {"agree": 26, "disagree": 0, "too_close_to_tell": 10}}, "r²SCAN against r²SCAN+rVV10": {"on_each_member's_sign": {"agree": 9, "disagree": 0}, "on_each_pair's_order": {"agree": 26, "disagree": 0, "too_close_to_tell": 10}, "mean_difference": 0.01, "mean_absolute_difference_as_percent_of_the_mean_size": 0.6, "mean_absolute_difference_in_changes_between_members_as_percent_of_their_mean_size": 4.7}, "rev-vdW-DF2 against r²SCAN+rVV10": {"on_each_member's_sign": {"agree": 9, "disagree": 0}, "on_each_pair's_order": {"agree": 27, "disagree": 0, "too_close_to_tell": 9}, "mean_difference": -0.0789, "mean_absolute_difference_as_percent_of_the_mean_size": 3.9, "mean_absolute_difference_in_changes_between_members_as_percent_of_their_mean_size": 12.7}, "PBE0-D3(BJ) against r²SCAN+rVV10": {"on_each_member's_sign": {"agree": 9, "disagree": 0}, "on_each_pair's_order": {"agree": 26, "disagree": 0, "too_close_to_tell": 10}, "mean_difference": 0.00556, "mean_absolute_difference_as_percent_of_the_mean_size": 1.0, "mean_absolute_difference_in_changes_between_members_as_percent_of_their_mean_size": 8.2}}}, {"quantity": "a typical energy of reaction, in eV", "methods_and_checks": ["Plane-wave PAW DFT in VASP 6.6.1, at Γ, in periodic amorphous cells with no surface, which a learned potential quenched or annealed and DFT relaxed. The learned potential PET-MAD searched the bonds, and r²SCAN+rVV10 repeated a few. The other methods are single points at its structures. A molecule H–Y splits across a bond M–X, to give M–Y and X–H. It reacts, with no second one to help it, and energies have no zero-point term. A top is a path's highest saddle, and its barrier counts from the lowest minimum found before it, inside the film. A lowest value is among the few bonds that DFT repeated, and a typical one is a mean over about three near the potential's median. Energies over the free gas include the strain of making room in a cell of fixed volume, which a surface would spare, and which can outweigh the bonds' own energies in a dense film or for a large molecule. At a metal, Y usually ends among several cations, of which M is only one and needn't be the nearest, so a film's different bonds can give much the same products. In a silicate X may have no second Si, so that the reaction there cuts no bridge between two Si. These reactions missed our thin check against measurements: the lowest energies of reaction were about 1.1 eV (530%) too low, the measured ones lay between our lowest and typical ones, and one of three orders was wrong. In small molecules all four functionals put such tops about 0.2 eV (15%) under CCSD(T)'s, so their agreement doesn't bound the error. A typical value is also unsure by about 0.2 eV (11 to 27%), from the choice of bonds. In films with a metal, a harder search moved values by up to 0.4 eV (about half their size), and a large molecule's typical ones by far more."], "members": [{"member": "amorphous Hf₂Si₂O₅N₂", "note": "It's over 3 bonds. The potential found a path of this reaction's own at only 11 of 24 random bonds. M and X stay bonded at 3 of them.", "r²SCAN+rVV10": 0.45, "r²SCAN": 0.72, "rev-vdW-DF2": 0.44, "PBE0-D3(BJ)": 0.57}, {"member": "amorphous SiBCN with 8% H", "note": "It's over 3 bonds. The potential found a path of this reaction's own at only 8 of 24 random bonds. M and X stay bonded at 3 of them.", "r²SCAN+rVV10": 0.79, "r²SCAN": 1.03, "rev-vdW-DF2": 0.79, "PBE0-D3(BJ)": 0.73}, {"member": "amorphous SiOCN with 11% H", "note": "It's over 3 bonds. M and X stay bonded at 2 of them. A doubt at one of them: With the gas taken from the path's start, the film relaxes to a form 0.10 eV over its first, so energies over the bare film may be too high by as much, and the barrier off by as much.", "r²SCAN+rVV10": 0.72, "r²SCAN": 0.93, "rev-vdW-DF2": 0.8, "PBE0-D3(BJ)": 0.8}, {"member": "amorphous Si₂N₂O", "note": "It's over 3 bonds. M and X stay bonded at 2 of them.", "r²SCAN+rVV10": 0.81, "r²SCAN": 1.07, "rev-vdW-DF2": 0.98, "PBE0-D3(BJ)": 0.83}, {"member": "amorphous Si₄O₅N₂", "note": "It's over 3 bonds. M and X stay bonded at 2 of them.", "r²SCAN+rVV10": 0.45, "r²SCAN": 0.67, "rev-vdW-DF2": 0.57, "PBE0-D3(BJ)": 0.52}, {"member": "hydrogenated amorphous silicon carbonitride (SiCN:H) with 21% H", "note": "It's over 3 bonds. The potential found a path of this reaction's own at only 15 of 24 random bonds. M and X stay bonded at 1 of them.", "r²SCAN+rVV10": 0.95, "r²SCAN": 1.18, "rev-vdW-DF2": 1.09, "PBE0-D3(BJ)": 0.89}, {"member": "hydrogenated amorphous silicon carbonitride (SiCN:H) with 39% H", "note": "It's over 3 bonds. M and X stay bonded at 1 of them.", "r²SCAN+rVV10": 0.56, "r²SCAN": 0.75, "rev-vdW-DF2": 0.62, "PBE0-D3(BJ)": 0.66}, {"member": "hydrogenated amorphous silicon nitride (SiN:H) with 20% H", "note": "It's over 3 bonds. The potential found a path of this reaction's own at only 14 of 24 random bonds. M and X stay bonded at 3 of them. A doubt at one of them: With the gas taken from the path's start, the film relaxes to a form 0.11 eV over its first, so energies over the bare film may be too high by as much, and the barrier off by as much.", "r²SCAN+rVV10": 1.2, "r²SCAN": 1.44, "rev-vdW-DF2": 1.3, "PBE0-D3(BJ)": 1.18}, {"member": "silicon-rich hydrogenated amorphous silicon nitride (SiN:H) with 13% H", "note": "It's over 3 bonds. The potential found a path of this reaction's own at only 14 of 24 random bonds. M and X stay bonded at 3 of them.", "r²SCAN+rVV10": 0.52, "r²SCAN": 0.76, "rev-vdW-DF2": 0.58, "PBE0-D3(BJ)": 0.54}], "agreement": {"margin": 0.1, "all methods": {"on_each_member's_sign": {"agree": 9, "disagree": 0}, "on_each_pair's_order": {"agree": 24, "disagree": 0, "too_close_to_tell": 12}}, "r²SCAN against r²SCAN+rVV10": {"on_each_member's_sign": {"agree": 9, "disagree": 0}, "on_each_pair's_order": {"agree": 27, "disagree": 0, "too_close_to_tell": 9}, "mean_difference": 0.233, "mean_absolute_difference_as_percent_of_the_mean_size": 32.6, "mean_absolute_difference_in_changes_between_members_as_percent_of_their_mean_size": 9.8}, "rev-vdW-DF2 against r²SCAN+rVV10": {"on_each_member's_sign": {"agree": 9, "disagree": 0}, "on_each_pair's_order": {"agree": 28, "disagree": 0, "too_close_to_tell": 8}, "mean_difference": 0.08, "mean_absolute_difference_as_percent_of_the_mean_size": 11.5, "mean_absolute_difference_in_changes_between_members_as_percent_of_their_mean_size": 24.5}, "PBE0-D3(BJ) against r²SCAN+rVV10": {"on_each_member's_sign": {"agree": 9, "disagree": 0}, "on_each_pair's_order": {"agree": 25, "disagree": 0, "too_close_to_tell": 11}, "mean_difference": 0.03, "mean_absolute_difference_as_percent_of_the_mean_size": 8.5, "mean_absolute_difference_in_changes_between_members_as_percent_of_their_mean_size": 27.3}}}]}